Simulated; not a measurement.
{"material": "amorphous SiO₂/largely crystalline HfO₂ with an oxide layer of 75% Sn and 25% La", "family": "dipole layers between amorphous silica and largely crystalline hafnia", "design": {"dopant": "Sn", "codopant": "La", "share": 25}, "added_cations_1e14_per_cm2": {"La": 1.81, "Sn": 5.44}, "method": "Learned potentials made this structure. NEP89 quenched the two films, and PET-MAD relaxed them, and then, with every mass set to 25 u, melted the middle of the stack at 5000 K, held it at 3200 K for 4.5 ps, cooled it to 1400 K in 9 ps and then to 100 K, and relaxed it. r²SCAN at 500 eV (PAW, Γ point, dipole correction) then relaxed it for up to 12 steps, towards 0.12 eV/Å. Atoms tagged 0 stayed where the potentials put them, and those tagged 2 moved as one body. The undoped stacks' and crystalline oxides' values were calculated beforehand in the DFT code, with the same PAW files. A threshold shift is the vacuum step of a blank, which is the same stack with a layer of HfO₂, less this stack's.", "check_against_measurements": "This method missed its check: for six elements, differences between mean shifts were 0.32 V off, where 0.25 was allowed and predicting no change gives 0.44. That supports a large change's direction, and not its size. The other quantities are unchecked. No measured shift was compared for Sn.", "limits": "There is no silicon channel, gate metal or fixed charge, and the layer was put at the interface by hand. The potentials have no explicit long-range electrostatics. PET-MAD's energies favour large dipoles more than r²SCAN's do, so it probably exaggerates differences between layers. The slab's free faces can set its gap. The melt's height is fixed by an assumed volume for each oxide, which the added thickness mostly repeats.", "note": "This is one small glass. Its step scatters from glass to glass by 0.6 to 1.2 V, depending on the layer, so only the mean of many is a prediction. A state's shares are as the DFT code divides it among the atoms, and another division would give other shares.", "zero_of_the_shifts": "The blank only adds HfO₂ to HfO₂, which should shift nothing, yet its vacuum step lies 0.26 ± 0.05 V from that of the stack with no layer, for an unknown cause. So the zero of these shifts is unsure by about that much, and those from the blank were mostly more negative than the measured ones. This layer's mean shift is negative from the blank and positive from the stack with no layer, so the calculation doesn't show which way it moves a threshold.", "threshold_shift_of_all_cells_V": {"mean": -0.218, "standard_error": 0.074, "cells": 124, "mean_from_the_stack_with_no_layer": 0.048}, "r2SCAN": {"vacuum_step_hafnia_less_silica_eV": -0.942, "slab_gap_eV": 3.118, "highest_filled_state_shares": {"O": 0.94, "Si": 0.0, "Hf": 0.04, "Sn": 0.01, "La": 0.0}, "lowest_empty_state_shares": {"O": 0.6, "Si": 0.03, "Hf": 0.03, "Sn": 0.29, "La": 0.04}, "threshold_shift_V": -0.916, "largest_force_left_eV_per_angstrom": 0.084, "dopants": {"La": {"effective_coordination_number": 5.81, "oxygen_bond_angstrom": 2.476, "share_of_its_oxygens_on_Si": 0.64, "share_of_its_oxygens_on_Hf": 0.27}, "Sn": {"effective_coordination_number": 5.0, "oxygen_bond_angstrom": 2.032, "share_of_its_oxygens_on_Si": 0.48, "share_of_its_oxygens_on_Hf": 0.48}}, "Si_O_Si_bridges": 40, "oxygens_on_one_Si": 16, "O_O_bonds": 0}, "structure_from_the_learned_potentials": {"cell_angstrom": [10.5, 10.5, 30.0], "elements": "O O Si O Si O O O O O Si Si O O O O O O O Si O O Si O O O O O Si O O O O Si O Si O Si O O Si O O O Si O O O Si O Si Si Si Si Si O O O O O O O O O Si Si Si Si O Si O Si Hf O O O Hf Hf O O O O O O Hf Hf O O O O O O O O O O O O O O O Hf Hf O O Hf Hf O O Hf Hf O O O Hf O O Hf Hf Hf O Hf O O O O O Hf O O Hf Hf O Hf O O O O Hf Hf O O Hf Hf Sn O Sn O La O O Sn La Sn O O O O Sn O Sn O O O O O O", "tags": "00010011011110000011101100110101000001010110010010111111110011111000000011221221212122212111122122222211211112222122112211212112221121111212111211111111111111111111111", "positions_angstrom": [[3.497, 2.172, 6.526], [4.709, 10.22, 8.853], [0.591, 2.062, 8.888], [7.431, 2.559, 9.653], [2.102, 1.363, 6.536], [1.678, 7.81, 5.428], [0.71, 1.931, 10.473], [2.819, 3.913, 14.362], [9.574, 1.588, 8.544], [8.508, 0.322, 10.748], [6.068, 3.403, 9.473], [10.452, 6.063, 12.407], [5.596, 3.963, 10.908], [1.025, 2.388, 5.871], [9.637, 4.157, 6.619], [4.038, 8.484, 6.08], [7.383, 0.137, 8.495], [5.687, 0.768, 6.686], [2.857, 0.511, 10.616], [4.987, 5.159, 11.817], [9.94, 6.208, 10.808], [10.448, 8.305, 9.161], [4.349, 0.019, 10.385], [0.88, 4.705, 12.518], [1.365, 6.654, 7.809], [8.922, 6.267, 8.24], [8.209, 8.123, 10.339], [2.336, 7.684, 10.067], [2.509, 8.99, 6.186], [9.173, 9.107, 12.746], [2.26, 10.498, 5.661], [3.442, 4.847, 12.093], [4.19, 7.248, 8.457], [8.236, 1.189, 9.363], [9.948, 6.637, 5.893], [6.011, 10.142, 7.827], [7.526, 5.428, 6.199], [3.949, 7.586, 10.018], [5.747, 3.474, 6.601], [7.698, 0.798, 14.111], [4.978, 2.168, 7.141], [9.222, 5.984, 13.448], [0.994, 7.3, 12.732], [4.911, 2.234, 8.784], [9.001, 5.64, 6.748], [4.401, 8.922, 10.889], [5.216, 6.1, 6.561], [1.629, 1.094, 8.085], [2.298, 3.996, 12.845], [0.963, 3.523, 8.248], [3.54, 6.662, 17.453], [9.351, 7.149, 9.613], [3.516, 10.459, 14.827], [2.345, 2.89, 15.542], [8.209, 9.352, 11.439], [4.785, 6.541, 10.91], [6.743, 9.447, 12.195], [2.351, 2.462, 12.334], [6.573, 4.87, 8.654], [2.074, 9.091, 7.739], [0.752, 3.266, 15.581], [5.44, 1.01, 11.024], [1.028, 0.152, 12.474], [3.205, 3.278, 16.862], [1.723, 1.229, 11.53], [6.244, 4.941, 7.047], [4.938, 7.596, 7.089], [1.471, 7.997, 8.734], [6.199, 8.6, 7.361], [1.042, 6.544, 6.21], [1.518, 5.007, 5.926], [0.704, 3.779, 6.646], [9.613, 8.77, 20.136], [0.741, 4.518, 18.519], [6.372, 6.491, 22.756], [9.872, 3.968, 22.567], [6.192, 3.83, 20.433], [8.122, 5.376, 23.049], [8.118, 9.255, 24.502], [9.484, 2.456, 19.364], [6.372, 3.967, 22.565], [4.256, 2.914, 19.687], [2.872, 6.491, 22.758], [9.525, 7.815, 18.232], [4.621, 5.377, 23.048], [1.12, 0.128, 23.034], [8.125, 6.816, 24.569], [8.439, 2.103, 16.994], [9.871, 1.248, 22.748], [9.731, 6.06, 19.825], [9.812, 10.366, 18.937], [7.033, 7.216, 17.191], [4.672, 10.165, 15.943], [4.619, 9.256, 24.506], [4.622, 6.816, 24.572], [1.253, 5.308, 21.009], [6.369, 9.219, 22.553], [4.62, 4.002, 24.518], [9.872, 6.494, 22.747], [4.62, 1.56, 24.563], [9.872, 9.222, 22.551], [6.372, 7.966, 24.139], [8.1, 0.953, 18.752], [8.07, 10.227, 20.753], [2.872, 9.217, 22.552], [7.998, 6.194, 18.627], [0.941, 1.175, 19.41], [0.918, 1.751, 17.592], [8.017, 4.668, 20.734], [1.121, 5.376, 23.047], [9.872, 7.964, 24.134], [1.122, 4.003, 24.519], [1.121, 1.56, 24.565], [7.703, 7.729, 20.093], [2.872, 7.965, 24.139], [2.871, 1.243, 22.747], [5.498, 1.974, 17.362], [4.71, 1.094, 19.087], [9.872, 2.71, 24.147], [6.371, 2.709, 24.145], [1.398, 2.811, 20.442], [10.178, 3.262, 17.22], [8.12, 4.002, 24.521], [3.409, 5.553, 18.683], [2.87, 3.967, 22.563], [4.706, 0.063, 20.899], [2.857, 0.207, 19.062], [4.62, 0.127, 23.033], [1.117, 6.815, 24.569], [6.371, 1.244, 22.751], [6.747, 1.902, 15.782], [2.865, 4.352, 20.264], [8.121, 1.56, 24.567], [2.817, 9.114, 20.424], [1.091, 10.287, 20.966], [6.674, 1.958, 19.797], [1.233, 7.998, 19.814], [1.12, 9.255, 24.505], [10.112, 4.15, 20.426], [8.121, 0.13, 23.034], [6.172, 10.02, 18.708], [8.961, 5.111, 17.181], [6.182, 8.958, 20.528], [2.871, 2.709, 24.143], [0.756, 9.046, 13.571], [2.587, 9.14, 14.496], [8.319, 9.519, 14.741], [10.162, 9.139, 15.214], [4.959, 8.002, 13.189], [7.453, 10.25, 16.534], [1.988, 6.96, 17.034], [6.071, 0.867, 12.86], [7.632, 5.815, 15.082], [4.972, 4.132, 17.182], [4.47, 7.999, 20.529], [6.722, 8.244, 14.776], [4.645, 5.047, 21.014], [5.693, 2.311, 14.092], [5.938, 8.869, 16.905], [6.551, 3.928, 15.909], [0.63, 6.59, 18.411], [4.407, 10.376, 13.411], [4.29, 8.074, 17.774], [6.296, 4.788, 18.634], [5.817, 5.738, 13.068], [2.696, 1.319, 15.109], [4.481, 5.911, 16.337]]}, "structure_after_r2SCAN": {"cell_angstrom": [10.5, 10.5, 30.0], "elements": "O O Si O Si O O O O O Si Si O O O O O O O Si O O Si O O O O O Si O O O O Si O Si O Si O O Si O O O Si O O O Si O Si Si Si Si Si O O O O O O O O O Si Si Si Si O Si O Si Hf O O O Hf Hf O O O O O O Hf Hf O O O O O O O O O O O O O O O Hf Hf O O Hf Hf O O Hf Hf O O O Hf O O Hf Hf Hf O Hf O O O O O Hf O O Hf Hf O Hf O O O O Hf Hf O O Hf Hf Sn O Sn O La O O Sn La Sn O O O O Sn O Sn O O O O O O", "tags": "00010011011110000011101100110101000001010110010010111111110011111000000011221221212122212111122122222211211112222122112211212112221121111212111211111111111111111111111", "positions_angstrom": [[3.497, 2.172, 6.526], [4.709, 10.22, 8.853], [0.591, 2.062, 8.888], [7.442, 2.564, 9.644], [2.102, 1.363, 6.536], [1.678, 7.81, 5.428], [0.71, 1.906, 10.466], [2.851, 3.866, 14.292], [9.574, 1.588, 8.544], [8.504, 0.31, 10.746], [6.072, 3.394, 9.458], [10.448, 5.99, 12.364], [5.602, 3.94, 10.891], [1.025, 2.388, 5.871], [9.637, 4.157, 6.619], [4.038, 8.484, 6.08], [7.383, 0.137, 8.495], [5.687, 0.768, 6.686], [2.865, 0.488, 10.592], [4.931, 5.104, 11.783], [9.95, 6.174, 10.773], [10.448, 8.305, 9.161], [4.357, -0.005, 10.384], [0.848, 4.617, 12.468], [1.365, 6.654, 7.809], [8.922, 6.267, 8.24], [8.21, 8.095, 10.302], [2.327, 7.681, 10.068], [2.509, 8.99, 6.186], [9.2, 9.036, 12.695], [2.26, 10.498, 5.661], [3.386, 4.756, 11.975], [4.19, 7.248, 8.457], [8.236, 1.189, 9.363], [9.948, 6.637, 5.893], [6.011, 10.142, 7.827], [7.526, 5.428, 6.199], [3.937, 7.572, 10.014], [5.747, 3.474, 6.601], [7.729, 0.664, 14.054], [4.978, 2.168, 7.141], [9.206, 5.927, 13.384], [1.016, 7.198, 12.708], [4.911, 2.234, 8.784], [9.001, 5.64, 6.748], [4.409, 8.896, 10.874], [5.216, 6.1, 6.561], [1.629, 1.094, 8.085], [2.273, 3.928, 12.792], [0.963, 3.523, 8.248], [3.574, 6.453, 17.193], [9.36, 7.135, 9.599], [3.579, 10.366, 14.68], [2.376, 2.769, 15.41], [8.224, 9.315, 11.402], [4.739, 6.508, 10.911], [6.756, 9.379, 12.141], [2.321, 2.379, 12.347], [6.573, 4.87, 8.654], [2.074, 9.091, 7.739], [0.77, 3.088, 15.389], [5.481, 0.984, 10.955], [1.013, 0.057, 12.399], [3.213, 3.12, 16.746], [1.716, 1.17, 11.505], [6.244, 4.941, 7.047], [4.938, 7.596, 7.089], [1.471, 7.997, 8.734], [6.199, 8.6, 7.361], [1.042, 6.544, 6.21], [1.518, 5.007, 5.926], [0.704, 3.779, 6.646], [9.739, 8.591, 19.983], [0.866, 4.248, 18.34], [6.404, 6.164, 22.556], [9.904, 3.641, 22.366], [6.22, 3.55, 20.26], [8.153, 5.049, 22.848], [8.149, 8.928, 24.302], [9.516, 2.208, 19.162], [6.403, 3.64, 22.364], [4.28, 2.639, 19.54], [2.903, 6.164, 22.557], [9.583, 7.578, 18.124], [4.652, 5.05, 22.848], [1.152, -0.199, 22.834], [8.156, 6.489, 24.368], [8.469, 1.941, 16.822], [9.902, 0.921, 22.548], [9.788, 5.712, 19.615], [9.87, 10.129, 18.705], [7.051, 7.012, 17.119], [4.805, 10.016, 15.707], [4.65, 8.929, 24.305], [4.653, 6.488, 24.371], [1.304, 5.009, 20.816], [6.4, 8.892, 22.352], [4.651, 3.675, 24.317], [9.903, 6.167, 22.546], [4.651, 1.233, 24.362], [9.903, 8.895, 22.35], [6.404, 7.639, 23.938], [8.16, 0.705, 18.547], [8.135, 9.98, 20.548], [2.903, 8.89, 22.351], [8.037, 5.95, 18.539], [1.02, 0.892, 19.164], [0.933, 1.534, 17.376], [8.044, 4.404, 20.568], [1.152, 5.049, 22.846], [9.903, 7.637, 23.933], [1.154, 3.675, 24.318], [1.152, 1.233, 24.364], [7.804, 7.459, 19.992], [2.903, 7.638, 23.939], [2.902, 0.916, 22.546], [5.466, 1.779, 17.21], [4.764, 0.844, 18.919], [9.903, 2.383, 23.946], [6.402, 2.382, 23.944], [1.442, 2.516, 20.222], [10.214, 3.07, 17.035], [8.151, 3.675, 24.32], [3.579, 5.284, 18.4], [2.901, 3.64, 22.363], [4.728, -0.245, 20.712], [2.902, -0.052, 18.874], [4.651, -0.2, 22.832], [1.148, 6.488, 24.368], [6.402, 0.916, 22.55], [6.749, 1.763, 15.684], [2.89, 4.082, 20.028], [8.152, 1.233, 24.366], [2.898, 8.829, 20.221], [1.06, 9.948, 20.73], [6.699, 1.683, 19.606], [1.344, 7.688, 19.597], [1.151, 8.928, 24.304], [10.157, 3.84, 20.252], [8.152, -0.197, 22.833], [6.192, 9.757, 18.544], [9.042, 4.932, 17.028], [6.255, 8.671, 20.331], [2.902, 2.382, 23.942], [0.799, 8.957, 13.504], [2.656, 9.034, 14.364], [8.387, 9.411, 14.688], [10.239, 9.08, 15.155], [4.963, 7.937, 13.166], [7.53, 10.081, 16.484], [2.001, 6.671, 16.825], [6.125, 0.785, 12.772], [7.604, 5.664, 15.003], [4.959, 3.999, 17.068], [4.544, 7.718, 20.232], [6.795, 8.121, 14.715], [4.661, 4.771, 20.807], [5.764, 2.248, 13.968], [5.989, 8.672, 16.756], [6.563, 3.77, 15.831], [0.647, 6.312, 18.209], [4.405, 10.344, 13.239], [4.254, 7.91, 17.46], [6.352, 4.548, 18.49], [5.739, 5.675, 13.05], [2.758, 1.21, 14.981], [4.539, 5.734, 16.079]]}, "run_times": ["melt and quench of 2 cells with the learned potential PET-MAD, 64 runs (167 atoms): 2,199 to 6,487 s each on 4 vCPUs (AMD EPYC, Intel Xeon).", "r²SCAN relaxation, 127 runs (167 atoms): 126 to 1,233 s each on 16 vCPUs (AMD EPYC, Intel Xeon).", "HSE06 single point, 4 runs (167 atoms): 661 to 1,401 s each on 16 vCPUs (AMD EPYC, Intel Xeon)."]}